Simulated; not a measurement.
{"formula": "MoFe3", "space_group": "Fm-3m", "property": "orbital make-up of the electronic states", "method": {"name": "r²SCAN, with Löwdin's projections of the states", "program": "our DFT code", "known_error": "In our tests on 61 crystals, our DFT code and VASP agreed within 0.05 eV on a centre and 1 point on a share nine times in ten, but another choice of orbitals often changes a share by 10 to 60% of itself, and typically moves a centre by 0.1 eV, or by 0.3 for an early metal's d and 0.7 for a metal's p."}, "notes": ["Our DFT code projects the states on free atoms' orbitals, made orthogonal by Löwdin's method, and our own script averages over energy, so counts and shares are approximate.", "A shell's centre is the mean energy of the middle 80% of its filled states, over all its element's atoms, and its marks are the means around their 10% and 90% points. Its count includes its share of the bonds, so a formally empty shell has one too.", "Energies are from the Fermi level, and states are counted down to −12 eV, or −17 for Mo 4d. A shell may have gaps between its marks, so its centre is a mean and needn't be a level. Weight in a distant band can pull a mark far out, and the centre too.", "Densities of states are of both spins, and are converged to about 5%, except beside narrow peaks and in dips. Those at the Fermi level are averaged over about 0.1 eV, so beside a steep edge they take in its tail.", "The rest of the states lies in shells that aren't named, such as most elements' outer s, or in no orbital, as between the atoms. Most metals' empty p shells aren't projected on, so their neighbours' counts and shares take in part of that weight.", "The remaining notes are on the crystal's structure and ground state.", "r²SCAN puts the magnetic metals Cr, Fe and Co too low in energy beside many of their compounds, so one that has been made can seem unstable, most of all where that element is among its competing phases.", "r²SCAN can give a metal moments that are too large, or that the real one lacks, and can choose the wrong order."], "structure": {"cell": {"a": 5.861}, "sites": [["Mo", "4a", 0, 0, 0], ["Fe", "4b", 0.5, 0.5, 0.5], ["Fe", "8c", 0.25, 0.25, 0.25]], "relaxed_in": "r²SCAN", "starting_structure": "a calculated one from the Open Quantum Materials Database"}, "values": {"filled_shells": {"Mo 4d": {"electrons_per_atom": 5.4, "centre_eV": -2.88, "lower_mark_eV": -4.9, "upper_mark_eV": -0.6}, "Fe 3d": {"electrons_per_atom": 6.7, "centre_eV": -2.57, "lower_mark_eV": -4.5, "upper_mark_eV": -0.8}}, "states_at_the_fermi_level_per_eV_per_atom": 0.59, "mean_states_per_eV_per_atom_in_ranges_from_the_fermi_level": {"−1.5 to 0 eV": 1.17, "−0.3 to 0 eV": 0.73, "0 to 0.3 eV": 0.52, "0 to 1.5 eV": 0.82}, "shares_at_the_fermi_level_percent": {"Fe 3d": 47, "Mo 4d": 40, "the rest": 14}, "states_at_the_fermi_level_per_eV_per_atom_of_its_element": {"Mo 4d": 0.93, "Fe 3d": 0.37}}, "ground_state": {"method": "r²SCAN", "program": "our DFT code", "energy_above_hull_meV_per_atom": 118, "magnetic_order": "ferrimagnetic"}, "notes_on_the_results": {"notes": ["Within 1.5 eV of the Fermi level the density of states, per eV and atom and averaged over about 0.1 eV, is highest (1.88) at +1.45 eV. Within 1.5 eV of the Fermi level it is lowest (0.41) at +0.60 eV."]}, "run_times": {"this_property": ["Our DFT code, r²SCAN single point with density of states (4 atoms, 11×11×11 k-mesh, 19×19×19 k-mesh for the density of states, spin-polarised): 29 s on 4 vCPUs (AMD EPYC)."]}}